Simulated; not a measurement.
{"formula": "C12H13NO8", "space_group": "P-1", "property": "refractive index and optical absorption", "method": {"name": "r²SCAN+rVV10 by independent particles, moved to HSE06's gap, without excitons, local fields, phonons or spin–orbit coupling", "program": "dft", "known_error": "In our tests on three crystals of molecules or rare-gas atoms the refractive index was 6 to 9% too high, partly because their relaxed cells are denser than the measured ones."}, "notes": ["Local fields, which are strong in a molecule or a molecular ion, would lower the index most along its bonds, and can halve the birefringence, though they hardly changed a carbonate's.", "The onsets rest on HSE06's gap, which is too narrow in such crystals, and leave out excitons, which lower a real edge and so take back much of that error, or reverse it. In our two tests, that gap lay 0.3 and 0.4 eV above the measured edge of absorption.", "Coordinates of k are in the reciprocal axes of the conventional cell.", "The remaining notes are on the crystal's structure and ground state.", "In a crystal of molecules, the gap in r²SCAN+rVV10 was typically 35 to 45% narrower than by G₀W₀ in our tests."], "values": {"refractive_index_at_long_wavelengths": 1.7, "electronic_permittivity": 2.88, "refractive_index_at_589_nm": 1.73, "refractive_index_at_589_nm_by_polarisation": {"nearly perpendicular to the bc plane": 1.53, "at 30° from c": 1.8, "at 24° from b": 1.85}, "birefringence_at_long_wavelengths": 0.277, "birefringence_at_589_nm": 0.316, "abbe_number": 24, "onset_of_direct_absorption_at_1_per_μm_eV": 4.35, "onset_above_band_gap_eV": 0.03, "onset_of_direct_absorption_at_10_per_μm_eV": 4.43, "direct_absorption_at_589_nm_per_μm": 0, "efficiency_of_an_ideal_solar_cell_0.5_μm_thick_by_direct_absorption_percent": 0.0}, "structure": {"cell": {"a": 7.328, "b": 9.518, "c": 9.677, "alpha": 95.26, "beta": 96.89, "gamma": 111.75}, "sites": [["C", "2i", 0.2162, 0.3491, 0.107], ["C", "2i", 0.2388, 0.1626, 0.2633], ["C", "2i", 0.2426, 1.0017, 0.4443], ["C", "2i", 0.239, 0.2021, 0.1289], ["C", "2i", 0.2467, 0.0235, 0.2923], ["C", "2i", 0.2297, 0.621, 0.6944], ["C", "2i", 0.254, 0.1025, 0.0195], ["C", "2i", 0.2627, 0.7654, 0.1885], ["C", "2i", 0.2485, 0.1402, 0.8735], ["C", "2i", 0.2623, 0.9228, 0.1818], ["C", "2i", 0.2696, 0.967, 0.0486], ["C", "2i", 0.2595, 0.5226, 0.574], ["H", "2i", 0.0913, 0.4451, 0.8046], ["H", "2i", 0.0921, 0.6399, 0.6718], ["H", "2i", 0.1795, 0.7842, 0.3925], ["H", "2i", 0.1365, 0.4107, 0.5503], ["H", "2i", 0.2102, 0.6104, 0.9083], ["H", "2i", 0.2298, 0.2392, 0.3498], ["H", "2i", 0.2587, 0.068, 0.6842], ["H", "2i", 0.2819, 0.8906, 0.9641], ["H", "2i", 0.2689, 0.5779, 0.4798], ["H", "2i", 0.3388, 0.5144, 0.8436], ["H", "2i", 0.3523, 0.7325, 0.721], ["H", "2i", 0.3629, 0.5689, 0.1259], ["H", "2i", 0.3966, 0.5034, 0.6011], ["O", "2i", 0.0546, 0.356, 0.0752], ["O", "2i", 0.1775, 0.6873, 0.2787], ["O", "2i", 0.2024, 0.8669, 0.4808], ["O", "2i", 0.2349, 0.2587, 0.8454], ["O", "2i", 0.2554, 0.0333, 0.7805], ["O", "2i", 0.2759, 0.1135, 0.5334], ["O", "2i", 0.3424, 0.7151, 0.0991], ["O", "2i", 0.3864, 0.4689, 0.1363], ["N", "2i", 0.2178, 0.5434, 0.8218]], "relaxed_in": "r²SCAN+rVV10", "starting_structure": "a measured one from the Crystallography Open Database"}, "ground_state": {"method": "r²SCAN+rVV10", "program": "dft", "energy_above_hull_meV_per_atom": 145, "magnetic_order": "none"}, "notes_on_the_results": {"notes": ["Every transition is moved up by 1.02 eV, which makes the least direct gap 4.34 eV, as in HSE06. The band gap in HSE06 is 4.32 eV, and without phonons nothing is absorbed between the two.", "The transition across r²SCAN+rVV10's least direct gap, at the zone-boundary point k = (0.5, −0.5, 0), is forbidden or nearly so: its Kane energy 2|p|²/m is under 0.01 eV. The first transition at that point whose mean Kane energy is 1 eV or more lies 0.54 eV higher. But absorption is strong just above that gap, so the transition across the least direct gap doesn't describe the edge.", "Some polarisation reaches 1 per μm at 4.34 eV, and at 4.58 eV all of them do, a spread of 0.23 eV. The first polarisation lies at 13° from b and the last at 38° from a, 88° apart.", "Up to 11 eV, the mean ε₂, smoothed by 0.1 eV, has peaks of 2.5 at 4.9 eV, 2.5 at 5.6 eV, 2.3 at 5.9 eV and 2.0 at 8.2 eV."]}, "run_times": {"this_property": ["HSE06 single point with band energies (68 atoms, 12 k-points, bands at 7 k-points): 39 s on 32 vCPUs (Intel Xeon).", "r²SCAN+rVV10 single point with independent-particle optics (68 atoms, 36 k-points, 269 bands, k·p interpolation between the k-points): 86 s on 16 vCPUs (Intel Xeon).", "r²SCAN+rVV10 single point with independent-particle optics (68 atoms, 36 k-points, 1 k-point for the optics, 93 empty bands): 56 s on 16 vCPUs (Intel Xeon).", "Together these used 59 vCPU-minutes."]}}